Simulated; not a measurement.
{"formula": "Na2IrTeO6", "space_group": "R3", "property": "magnetic ground state among collinear orders", "method": {"name": "r²SCAN", "program": "The DFT code, and the DFT code for spin–orbit coupling, in r²SCAN's locally collinear form", "known_error": "On insulators without a U in our tests, it told rightly whether a magnet has a net moment or is an antiferromagnet in 124 of 135, missed measured ordered moments by 0.4 μB on average, and gave an order to 9 of 22 that really have none. Its competing phases and elements may have used any of our builds. Put on one zero, their energies agreed within 0.13 meV per atom in nine of ten, but about one magnetic run in fifty ended in another state."}, "notes": ["The moments are spins alone, and a site's is that within a sphere whose radius is about 0.4 of its atom's shortest bond. That holds only a third to three quarters of a 4d or 5d ion's spin.", "A label such as O1 counts that element's sites, in the structure's order.", "The values with spin–orbit coupling rest on a further run, with no atom moved and the spins started along c. All the others leave it out.", "The magnetic orders were compared without spin–orbit coupling, which is strong on Ir, and can change which is lowest."], "caution": "Some of these results are doubtful; see the notes after them.", "values": {"magnetic_order": "ferromagnetic", "kind_of_order_is_decided_in_this_method": false, "net_moment_μB_per_formula_unit": 1.0, "magnetisation_T": 0.092, "site_moments_μB": {"Ir": 0.46, "O1": [0.11, 0.01], "O2": [0.13, 0.02]}, "with_spin_orbit": {"sizes_of_spin_moments_μB": {"Ir": 0.32}, "net_spin_moment_μB_per_formula_unit": 0.48}, "without_it_on_the_same_k_points": {"sizes_of_spin_moments_μB": {"Ir": 0.46}, "net_spin_moment_μB_per_formula_unit": 1.0}, "list_of_orders_from_another_structure_or_filling": [{"order": "spins opposed in 2/3 of the Ir–Ir pairs at 5.27 Å and 1/3 at 6.07 Å", "energy_meV_per_magnetic_atom": -6.4}, {"order": "spins opposed in 2/3 of the Ir–Ir pairs at 5.27 Å and 2/3 at 6.07 Å", "energy_meV_per_magnetic_atom": -5.7}, {"order": "spins opposed in 2/3 of the Ir–Ir pairs at 5.27 Å and half at 6.07 Å", "energy_meV_per_magnetic_atom": -5.5}, {"order": "parallel spins", "energy_meV_per_magnetic_atom": 0}]}, "structure": {"cell": {"a": 5.28, "c": 15.754}, "sites": [["Na", "3a", 0, 0, 0], ["Na", "3a", 0, 0, 0.2809], ["Ir", "3a", 0, 0, 0.4754], ["Te", "3a", 0, 0, 0.8018], ["O", "9b", 0.0004, 0.3777, 0.0693], ["O", "9b", 0.0509, 0.7029, 0.5414]], "relaxed_in": "r²SCAN", "starting_structure": "a calculated one, made by putting other elements into a structure from the Materials Project or the Crystallography Open Database and relaxing it with the learned potential PET-OMat"}, "ground_state": {"method": "r²SCAN", "program": "The DFT code, and the DFT code for spin–orbit coupling, in r²SCAN's locally collinear form", "energy_above_hull_meV_per_atom": 23}, "notes_on_the_results": {"notes": ["By their coarse meshes of k-points, the list's energies can be several meV off.", "The runs in the list of orders had another structure, spin state or filling of the orbitals than the ground state, so their energies don't measure the coupling of its spins.", "The magnetic order is undecided, since an order that lay near or below parallel spins in rougher runs has no final run on this structure. The values are for the lowest that has one.", "This is the lowest state found from eight collinear starts. The list's distances and energies, per Ir, are from rougher runs with fewer k-points, on the structure to which parallel spins first relaxed. With the two compared states relaxed and with the full k-points, the best other state (spins opposed in 2/3 of the pairs at 5.27 Å and half at 6.07 Å) lies 1.8 meV per Ir higher. The list leaves out further states, from +1.8 up. In the list, the state at 0 is a metal.", "Parallel spins gain 98 meV per Ir on leaving the crystal's symmetry, under which the electrons share a degenerate level's orbitals equally. That comes from filling some of those orbitals rather than others, together with the distortion, and mostly from the filling if the atoms hardly move.", "A distortion to a lower symmetry strains the crystal by up to 0.6% and shifts atoms by up to 0.06 Å, which is averaged out in the structure that is given. Before that averaging, Ir has 6 O at 1.95 to 2.05 Å.", "Another order, which lay 5.7 meV per Ir below parallel spins in the rougher runs, has no final run on this state's structure. So their lead may be smaller.", "Without a U, the gap in r²SCAN of a compound with moments on an open d shell can be several times too narrow.", "The two runs' gaps are 0.57 eV with the coupling and 0.55 eV without it. The gap with the coupling is given as it stands, so its difference from the ground state's own gap includes the change of PAW data. With the coupling, single spins ended up to 77° from their starting order and axis, so its changes include that.", "With spin–orbit coupling, Ir's spin density can point many ways within each atom, and r²SCAN has no unique form for that. The run with it takes the locally collinear form, which follows the spin's direction at each point. The gap and Ir's spin can depend strongly on that choice, and on the code. The projected form, which is the DFT code's default and takes only the spin along one axis, tends to give narrower gaps, and the multicollinear form wider ones. None is known to be the most accurate.", "The integral of the spin density's size, whatever its direction, is 1.06 μB per formula unit with the coupling and 1.08 without it."]}}